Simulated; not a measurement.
{"formula": "Rb3AcBi2Se6", "space_group": "C2/m", "property": "relaxed structure and formation energy", "method": {"name": "r²SCAN+rVV10", "program": "dft", "known_error": "On compounds with a large volume per atom in our tests, it missed measured formation enthalpies by 0.06 eV per atom and volumes by 1.7% on average."}, "notes": ["A learned potential took the relaxation's first steps, and DFT finished it. No distortion of lower symmetry was looked for, except any that an order of spins or orbitals brings, so the crystal may be unstable against one.", "The values with spin–orbit coupling rest on a further run, with no atom moved. All the others leave it out. In our tests on four compounds of Pb, formation energies lay 0.12 eV per atom below measured enthalpies on average without the coupling, and 0.03 below with it.", "The hull is built from a list of measured and predicted phases of these elements, in the same method. Most of those were relaxed by a learned potential and then loosely by DFT, which in a few left the potential's cell as it was.", "Without spin–orbit coupling, which lowers free atoms of Tl, Pb, Bi and Po, the cohesive energy is too high.", "A label such as Rb1 counts that element's sites, in the structure's order.", "The formation energy is relative to bcc Rb, rhombohedral Bi, fcc Ac and trigonal Se.", "Our list of phases has no other structure of this formula, so none was compared.", "Actinium has no stable isotope, so this crystal is radioactive.", "Without spin–orbit coupling, the gap in r²SCAN+rVV10 of a compound of Pb, Bi or Po can be far wider than the real one, as it is in PbTe and Bi₂Te₃.", "With spin–orbit coupling a gap in r²SCAN+rVV10 is usually too narrow, so it needn't be nearer the real one than the gap without."], "values": {"formation_energy_eV_per_atom": -1.306, "energy_above_hull_meV_per_atom": 3, "cohesive_energy_eV_per_atom": 3.61, "band_gap_eV": 2.43, "gap_is_direct": false, "least_direct_gap_eV": 2.45, "density_g_per_cm3": 5.76, "volume_Å3_per_atom": 33.02, "magnetic_order": "none", "formation_energy_with_spin_orbit_eV_per_atom": -1.253, "band_gap_with_spin_orbit_eV": 1.81, "least_direct_gap_with_spin_orbit_eV": 1.83, "dimensions_of_bonding": 3, "is_polar": false, "nearest_neighbours_Å": {"Bi–Se": 2.98, "Ac–Se": 3.1, "Rb–Se": 3.37}, "neighbours": {"Rb1": "6 Se (2 at 3.37 and 4 at 3.47 Å) [RbSe₆ octahedron, angles 78 to 102°]", "Rb2": "6 Se (2 at 3.38, 2 at 3.46 and 2 at 3.48 Å) [RbSe₆ octahedron, angles 78 to 102°]", "Bi": "6 Se at 2.98 Å [BiSe₆ octahedron, angles 85 to 92°]", "Ac": "6 Se at 3.10 Å [AcSe₆ octahedron, angles 86 to 94°]", "Se1": "2 Bi at 2.98 Å, 1 Ac at 3.10 Å and 3 Rb (1 at 3.37 and 2 at 3.46 Å)", "Se2": "2 Bi at 2.98 Å, 1 Ac at 3.10 Å and 3 Rb (1 at 3.38, 1 at 3.47 and 1 at 3.48 Å)"}, "lowest_mixture_of_other_formulas": [{"formula": "RbBiSe2", "space_group": "R-3m", "share_of_atoms": 0.667, "formation_energy_eV_per_atom": -0.917, "structure_is_by_analogy": true}, {"formula": "RbAcSe2", "space_group": "R-3m", "share_of_atoms": 0.333, "formation_energy_eV_per_atom": -2.092, "structure_is_by_analogy": true}], "energy_above_that_mixture_meV_per_atom": 3}, "structure": {"cell": {"a": 7.586, "b": 13.143, "c": 8.344, "beta": 107.69}, "sites": [["Rb", "2a", 0, 0, 0], ["Rb", "4g", 0, 0.3352, 0], ["Bi", "4h", 0, 0.1669, 0.5], ["Ac", "2d", 0, 0.5, 0.5], ["Se", "4i", 0.2229, 0, 0.7071], ["Se", "8j", 0.2425, 0.3267, 0.7076]], "relaxed_in": "r²SCAN+rVV10", "before_relaxation": {"source": "a calculated one from the Alexandria database", "space_group": "C2/m", "cell": {"a": 7.684, "b": 13.311, "c": 8.458, "beta": 107.66}, "sites": [["Rb", "2a", 0, 0, 0], ["Rb", "4g", 0, 0.3339, 0], ["Bi", "4h", 0, 0.1668, 0.5], ["Ac", "2d", 0, 0.5, 0.5], ["Se", "4i", 0.2229, 0, 0.7042], ["Se", "8j", 0.2408, 0.3273, 0.7043]]}}, "notes_on_the_results": {"notes": ["Through its 6 Se, Bi shares edges with 3 Bi and 3 Ac. Through its 6 Se, Ac shares edges with 6 Bi. That count leaves out Rb.", "No moments survive from a start with parallel spins.", "The band gap is indirect, from the zone-boundary point k = (0, 1, 0.5) to the zone-boundary point k = (0, 0, 0.5). The least direct gap lies at the zone-boundary point k = (0, 0, 0.5). Here k is in the reciprocal axes of the conventional cell."]}, "run_times": {"relaxation_and_ground_state": ["The learned potential PET-MAD, first guess at the structure, which DFT may not use (12 atoms): 11 s on 4 vCPUs (AMD EPYC).", "r²SCAN+rVV10 single point, 2 runs (12 atoms, 3×3×3 k-mesh): 29 s and 57 s (spin-polarised) on 4 vCPUs (AMD EPYC).", "r²SCAN+rVV10 single point (12 atoms, 100 k-points): 17 s on 16 vCPUs (AMD EPYC).", "r²SCAN+rVV10 relaxation (12 atoms, 3×3×3 k-mesh, 5 steps): 68 s on 16 vCPUs (Intel Xeon).", "r²SCAN+rVV10 single point with band energies, 2 runs (12 atoms, 3×3×3 k-mesh): 17 s (bands at 77 k-points) and 20 s (bands at 57 k-points) on 16 vCPUs (AMD EPYC).", "r²SCAN+rVV10+SOC single point with band energies, 2 runs (12 atoms, 3×3×3 k-mesh): 51 s (bands at 10 k-points) and 7.5 min (with a search for the band edges over many further k-points) on 16 vCPUs (AMD EPYC).", "Together these used 2.9 vCPU-hours."]}}